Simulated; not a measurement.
{"material": "amorphous Ge₁₆Sn₁₂Se₇₂", "nominal_atomic_percent": {"Ge": 16.0, "Se": 72.0, "Sn": 12.0}, "how_its_cells_were_made": "A learned potential (a NEP) cooled 6 melts of about 100 atoms (starting temperature 1200 K) at 0.7 K/ps, under 0.3 GPa, and another, PET-MAD, annealed them. VASP, in r²SCAN+rVV10 without spin, then relaxed each glass's atoms and volume at 0 K. The melts were cooled under a load, which was chosen to bring six trial glasses near their measured densities. So fast a quench leaves more disorder than a real glass has, and the composition may really crystallise or unmix.", "cell": "Number 1 of 6. One cell's values scatter about the glass's.", "atoms_in_the_cell": {"Ge": 16, "Se": 72, "Sn": 12}, "structure": {"method": "A learned potential's quench, last relaxed in r²SCAN+rVV10 by our DFT code.", "cubic_cell_side_angstrom": 14.798, "positions_angstrom": {"Ge": [[3.47, 11.08, 5.87], [1.43, 0.88, 2.04], [8.05, 0.99, 6.16], [14.15, 1.06, 7.99], [12.99, 3.78, 8.95], [3.77, 9.23, 0.47], [9.58, 5.79, 13.59], [5.65, 11.8, 13.3], [7.15, 6.24, 4.76], [6.24, 4.07, 7.3], [6.53, 12.84, 5.27], [13.23, 3.04, 3.01], [2.91, 8.05, 7.71], [8.42, 9.6, 5.15], [8.45, 12.85, 11.56], [3.63, 5.59, 9.34]], "Se": [[14.74, 8.04, 4.34], [5.12, 3.74, 9.37], [3.63, 12.74, 12.5], [12.86, 5.03, 1.82], [9.09, 5.74, 11.24], [2.5, 5.76, 7.26], [0.82, 2.86, 3.23], [3.73, 1.15, 2.58], [4.63, 12.12, 4.1], [7.67, 1.07, 3.79], [4.56, 14.13, 1.36], [7.35, 11.09, 6.64], [13.3, 4.71, 11.08], [12.17, 1.55, 9.19], [4.34, 7.22, 1.59], [4.02, 11.63, 8.12], [8.36, 7.17, 0.28], [13.8, 10.33, 12.6], [3.76, 8.75, 5.63], [8.96, 1.9, 11.28], [9.44, 14.62, 10.32], [1.06, 0.72, 14.47], [11.38, 14.54, 2.76], [6.84, 11.9, 10.1], [12.38, 12.15, 8.77], [1.92, 5.28, 10.93], [0.87, 8.9, 8.63], [2.06, 4.46, 14.72], [12.03, 3.14, 5.03], [12.79, 6.26, 6.24], [9.11, 5.01, 4.2], [9.59, 3.57, 14.54], [9.6, 8.3, 6.72], [6.21, 10.23, 11.62], [13.04, 11.02, 2.17], [1.2, 0.23, 9.27], [8.06, 13.57, 3.56], [2.93, 8.8, 13.11], [10.71, 2.44, 12.84], [10.03, 11.12, 12.16], [11.38, 5.16, 7.84], [6.54, 2.47, 13.95], [0.45, 13.72, 2.86], [12.74, 14.35, 12.35], [0.16, 3.28, 7.7], [11.94, 13.61, 14.41], [6.95, 8.38, 3.75], [12.05, 8.68, 9.87], [11.66, 6.9, 13.67], [14.68, 7.86, 0.19], [0.6, 12.92, 10.08], [0.62, 11.72, 13.54], [8.26, 2.83, 7.6], [1.57, 6.48, 3.71], [7.35, 13.46, 13.57], [6.18, 14.51, 6.92], [4.48, 2.22, 12.87], [5.72, 10.62, 0.54], [2.46, 10.52, 1.99], [1.2, 11.78, 5.73], [10.12, 11.69, 8.36], [5.28, 3.2, 5.28], [10.13, 10.57, 3.81], [12.41, 1.45, 1.48], [4.5, 7.8, 9.49], [6.78, 6.34, 7.1], [5.13, 5.18, 4.01], [9.97, 14.5, 6.69], [6.05, 3.61, 1.16], [10.81, 8.51, 2.87], [13.96, 14.51, 6.07], [5.49, 5.81, 12.55]], "Sn": [[6.12, 5.99, 0.2], [11.74, 0.63, 5.14], [0.5, 5.75, 1.48], [3.02, 6.2, 13.05], [3.55, 0.08, 13.94], [12.36, 12.04, 11.32], [9.48, 9.53, 9.85], [0.16, 9.4, 2.16], [1.46, 11.34, 8.24], [11.54, 6.57, 11.12], [14.16, 12.82, 0.71], [10.7, 6.92, 4.88]]}}, "density": {"method": "The volume that VASP's r²SCAN+rVV10 gave after the learned potential's quench.", "known_error": "It was about 4% under the measured density in 32 chalcogenide glasses and films.", "g_per_cm3": 4.24}, "thermal_conductivity": {"method": "Calculated by the harmonic theory of Allen and Feldman, in r²SCAN+rVV10 without spin, by our plane-wave PAW DFT code. That relaxed the cell's atoms again at its volume, to 0.003 eV/Å, and found its force constants by perturbation theory, at 300 eV and Γ. They were interpolated to 4×4×4 wavevectors, with the long-ranged forces of the Born charges. A mode's diffusivity sums its couplings to the others by the heat flux, and we gave that sum's delta function a Gaussian's standard deviation of 0.37 meV, which is four spacings of the lower half of the modes. The modes have Bose–Einstein statistics, and the structure is frozen at every temperature. Anharmonicity, the long free paths of sound waves, any electrons' heat and a film's interfaces are left out.", "known_error": "It usually reads low, and it failed its check on changes. For about 35 chalcogenide glasses and films at room temperature, it gave a median of about 0.75 of the measured value, and 0.6 to 1.15 for eight in ten. Most bulk selenides read about 0.7, as did Ge₂Sb₂Te₅, the best-measured film, while one laboratory's films and two Te-rich glasses mostly read high. It followed the changes among bulk Ge–Ga–Se glasses, but among like tellurides it did worse than assuming none. Other temperatures are unchecked, and many such glasses soften or crystallise below 600 K.", "at_300_k_w_per_m_k": 0.122, "along_x_y_and_z_at_300_k_w_per_m_k": [0.127, 0.143, 0.0948], "by_temperature_w_per_m_k": {"100 K": 0.11, "150 K": 0.116, "200 K": 0.119, "250 K": 0.121, "300 K": 0.122, "400 K": 0.122, "500 K": 0.123, "600 K": 0.123}}, "dielectric_response": {"method": "Perturbation theory in r²SCAN+rVV10 by our DFT code, on one shifted k-point, with the ions' part from the harmonic modes at Γ. One soft mode can dominate that part in a cell.", "known_error": "These weren't checked against measurements, and defect levels in a quenched cell's gap can inflate them. In 99 chalcogenide cells the electronic constant was a median 6% above that of a method in VASP, and the static one 9%.", "electronic_dielectric_constant": 6.13, "static_dielectric_constant": 8.5, "mean_born_charges_e": {"Ge": 2.33, "Se": -0.97, "Sn": 2.71}}, "run_times": ["r²SCAN+rVV10 relaxation, perturbation theory with a field and Allen–Feldman sums in our DFT code (100 atoms): 1,127 s on 16 vCPUs (AMD EPYC)."]}